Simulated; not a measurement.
{"material": "amorphous SiO₂/largely crystalline HfO₂ with an oxide layer of 75% Pr and 25% Ba", "family": "dipole layers between amorphous silica and largely crystalline hafnia", "design": {"dopant": "Ba", "codopant": "Pr", "share": 75}, "added_cations_1e14_per_cm2": {"Ba": 1.81, "Pr": 5.44}, "method": "Learned potentials made this structure. NEP89 quenched the two films, and PET-MAD relaxed them, and then, with every mass set to 25 u, melted the middle of the stack at 5000 K, held it at 3200 K for 4.5 ps, cooled it to 1400 K in 9 ps and then to 100 K, and relaxed it. r²SCAN in our DFT code at 500 eV (PAW, Γ point, dipole correction) then relaxed it for up to 12 steps, towards 0.12 eV/Å. Atoms tagged 0 stayed where the potentials put them, and those tagged 2 moved as one body. The undoped stacks' and crystalline oxides' values were calculated beforehand in our DFT code, with the same PAW files. A threshold shift is the vacuum step of a blank, which is the same stack with a layer of HfO₂, less this stack's. The learned potential is poor for open 4f shells, so it melted La in place of Pr, and only the DFT relaxation tells the two apart. There Pr is trivalent, with its 4f electrons held in the core, so their levels are left out of the gap.", "check_against_measurements": "This method missed its check: for six elements, differences between mean shifts were 0.32 V off, where 0.25 was allowed and predicting no change gives 0.44. That supports a large change's direction, and not its size. The other quantities are unchecked. No measured shift was compared for Ba. No measured shift was compared for Pr.", "limits": "There is no silicon channel, gate metal or fixed charge, and the layer was put at the interface by hand. The potentials have no explicit long-range electrostatics. PET-MAD's energies favour large dipoles more than r²SCAN's do, so it probably exaggerates differences between layers. The slab's free faces can set its gap. The melt's height is fixed by an assumed volume for each oxide, which the added thickness mostly repeats.", "note": "This is one small glass. Its step scatters from glass to glass by 0.6 to 1.2 V, depending on the layer, so only the mean of many is a prediction. A state's shares are as our DFT code divides it among the atoms, and another division would give other shares.", "caution": "Some of these results are doubtful; see the notes after them.", "zero_of_the_shifts": "The blank only adds HfO₂ to HfO₂, which should shift nothing, yet its vacuum step lies 0.26 ± 0.05 V from that of the stack with no layer, for an unknown cause. So the zero of these shifts is unsure by about that much, and those from the blank were mostly more negative than the measured ones.", "threshold_shift_of_all_cells_V": {"mean": -0.905, "standard_error": 0.081, "cells": 128, "mean_from_the_stack_with_no_layer": -0.641}, "r2SCAN": {"vacuum_step_hafnia_less_silica_eV": 0.733, "slab_gap_eV": 3.271, "highest_filled_state_shares": {"Si": 0.0, "O": 0.94, "Hf": 0.05, "Ba": 0.0, "Pr": 0.0}, "lowest_empty_state_shares": {"Si": 0.31, "O": 0.65, "Hf": 0.0, "Ba": 0.03, "Pr": 0.01}, "threshold_shift_V": -1.974, "largest_force_left_eV_per_angstrom": 0.11, "dopants": {"Ba": {"effective_coordination_number": 5.33, "oxygen_bond_angstrom": 2.726, "share_of_its_oxygens_on_Si": 0.5, "share_of_its_oxygens_on_Hf": 0.43}, "Pr": {"effective_coordination_number": 5.52, "oxygen_bond_angstrom": 2.403, "share_of_its_oxygens_on_Si": 0.54, "share_of_its_oxygens_on_Hf": 0.62}}, "Si_O_Si_bridges": 40, "oxygens_on_one_Si": 16, "O_O_bonds": 0}, "structure_from_the_learned_potentials": {"cell_angstrom": [10.5, 10.5, 30.0], "elements": "Si Si O O O O Si Si O Si Si Si O O Si O O O O O Si Si Si O Si Si O O Si Si O Si O O O O O Si Si O O O O O O O O O O O Si O Si O O O Si O O O Si O O O O O O O O Si Si O O O O O Hf Hf Hf O O O Hf O O O O O Hf O Hf O Hf O O O O Hf O O Hf O Hf Hf Hf O O Hf Hf O Hf O O O O O Hf O O O O O Hf Hf Hf O Hf O Hf O O O O O O Hf O O O O O Hf O Hf Ba O Pr Ba Pr O O O O Pr Pr O O O O Pr Pr O O", "tags": "1110111010001000001010101001111100010000111001100100101001011110011001011121111112121222212121211222122211121122221211122121211222111122222211211111111111111111111", "positions_angstrom": [[3.144, 10.101, 13.106], [8.17, 1.007, 9.44], [1.831, 5.911, 10.008], [2.651, 1.291, 7.466], [2.964, 9.91, 11.485], [8.152, 9.821, 12.372], [5.151, 10.02, 15.213], [8.625, 1.405, 6.356], [9.296, 7.39, 12.293], [2.862, 2.906, 7.396], [1.826, 6.92, 8.749], [10.411, 3.842, 6.307], [4.165, 9.059, 16.1], [6.499, 3.457, 7.63], [7.624, 4.631, 7.674], [4.256, 3.054, 6.475], [7.015, 5.874, 6.85], [8.949, 10.359, 5.934], [6.9, 7.63, 13.142], [7.37, 8.236, 5.808], [9.327, 0.438, 12.055], [3.783, 0.12, 7.504], [3.986, 3.719, 10.293], [3.461, 9.398, 6.472], [7.95, 8.233, 12.017], [7.291, 8.768, 9.014], [8.755, 1.414, 8.0], [8.391, 7.351, 15.333], [8.182, 3.164, 16.559], [7.124, 3.904, 10.375], [6.59, 3.147, 16.25], [2.962, 6.381, 11.152], [2.096, 7.242, 5.603], [6.136, 8.044, 8.124], [7.091, 1.838, 5.87], [3.184, 2.679, 11.264], [9.135, 4.276, 7.22], [0.604, 6.722, 6.09], [6.324, 7.329, 6.661], [3.176, 3.6, 8.855], [2.714, 1.173, 13.348], [0.176, 10.415, 12.728], [7.784, 2.424, 10.107], [7.843, 4.937, 9.238], [9.776, 2.42, 5.725], [7.435, 8.079, 10.471], [1.665, 8.435, 9.442], [1.421, 3.504, 6.89], [3.222, 7.095, 7.926], [7.614, 4.473, 11.766], [3.409, 7.758, 6.448], [8.639, 8.682, 8.055], [6.906, 7.728, 14.81], [4.869, 7.239, 5.939], [3.782, 7.673, 10.613], [10.0, 7.893, 5.826], [8.78, 8.806, 6.407], [6.623, 9.283, 15.277], [7.026, 10.352, 9.262], [3.942, 5.118, 11.123], [3.521, 2.512, 12.895], [8.311, 3.939, 18.003], [2.817, 3.684, 13.794], [5.224, 0.85, 7.279], [3.758, 9.966, 8.964], [5.059, 2.698, 13.206], [2.238, 6.608, 12.558], [0.204, 5.249, 5.47], [0.657, 6.54, 7.708], [3.04, 9.064, 10.118], [5.748, 2.313, 6.758], [9.401, 0.512, 10.389], [0.283, 4.408, 13.047], [6.474, 2.497, 20.953], [7.921, 2.434, 24.525], [2.318, 9.134, 14.042], [4.074, 7.192, 16.752], [4.561, 4.486, 20.46], [2.372, 7.782, 19.938], [4.027, 3.671, 16.872], [3.963, 8.841, 19.931], [2.672, 5.938, 24.518], [9.354, 7.777, 20.366], [10.363, 2.437, 24.468], [1.642, 2.047, 16.3], [7.923, 5.932, 24.52], [2.665, 9.438, 24.522], [10.317, 7.689, 22.511], [9.068, 7.686, 24.097], [0.367, 6.266, 15.125], [6.481, 9.434, 22.997], [3.893, 6.331, 20.363], [9.069, 0.683, 24.1], [9.269, 5.262, 20.105], [7.594, 4.18, 22.708], [7.668, 7.612, 19.493], [6.4, 5.622, 20.817], [3.815, 0.685, 24.098], [5.067, 0.684, 22.513], [7.596, 0.681, 22.711], [5.333, 2.11, 17.618], [5.068, 7.683, 22.511], [3.815, 7.686, 24.094], [3.818, 4.186, 24.099], [0.08, 0.676, 20.321], [6.412, 9.45, 20.921], [0.144, 10.08, 15.696], [1.232, 5.938, 22.991], [5.62, 7.642, 20.096], [1.248, 6.12, 20.858], [6.481, 5.932, 22.996], [7.595, 7.685, 22.709], [5.067, 4.184, 22.514], [10.319, 0.685, 22.512], [0.55, 0.504, 18.475], [10.364, 5.938, 24.465], [2.409, 3.098, 17.795], [8.959, 9.891, 20.23], [1.006, 2.416, 20.882], [2.345, 7.689, 22.703], [2.346, 0.688, 22.706], [3.212, 5.85, 15.448], [6.48, 2.431, 22.998], [7.693, 3.933, 19.941], [1.229, 9.438, 22.992], [6.656, 0.882, 18.536], [7.281, 0.681, 20.389], [10.359, 9.438, 24.467], [1.232, 2.437, 22.994], [2.67, 2.438, 24.523], [8.871, 2.113, 20.144], [5.102, 0.927, 15.954], [5.772, 6.698, 15.317], [2.8, 3.911, 19.718], [5.106, 9.434, 24.465], [9.068, 4.182, 24.095], [5.112, 2.434, 24.471], [5.114, 5.938, 24.471], [7.917, 9.434, 24.53], [2.346, 4.187, 22.708], [1.114, 9.319, 20.802], [0.639, 4.324, 20.26], [10.318, 4.183, 22.509], [1.781, 5.396, 14.064], [8.644, 9.847, 17.338], [2.481, 7.695, 17.9], [0.161, 8.505, 14.045], [10.481, 3.377, 10.822], [5.039, 4.3, 14.888], [4.698, 10.02, 13.641], [10.367, 7.678, 18.74], [0.714, 4.288, 18.232], [9.173, 1.931, 12.626], [9.771, 5.895, 17.295], [0.053, 1.742, 14.705], [3.518, 1.485, 18.283], [8.975, 4.17, 15.549], [5.346, 7.062, 18.183], [5.561, 3.551, 10.103], [8.778, 5.365, 13.55], [2.128, 10.28, 17.062], [5.748, 3.769, 18.982], [8.847, 1.725, 16.367]]}, "structure_after_r2SCAN": {"cell_angstrom": [10.5, 10.5, 30.0], "elements": "Si Si O O O O Si Si O Si Si Si O O Si O O O O O Si Si Si O Si Si O O Si Si O Si O O O O O Si Si O O O O O O O O O O O Si O Si O O O Si O O O Si O O O O O O O O Si Si O O O O O Hf Hf Hf O O O Hf O O O O O Hf O Hf O Hf O O O O Hf O O Hf O Hf Hf Hf O O Hf Hf O Hf O O O O O Hf O O O O O Hf Hf Hf O Hf O Hf O O O O O O Hf O O O O O Hf O Hf Ba O Pr Ba Pr O O O O Pr Pr O O O O Pr Pr O O", "tags": "1110111010001000001010101001111100010000111001100100101001011110011001011121111112121222212121211222122211121122221211122121211222111122222211211111111111111111111", "positions_angstrom": [[3.174, 10.061, 13.062], [8.17, 1.004, 9.441], [1.838, 5.912, 10.001], [2.651, 1.291, 7.466], [2.88, 9.861, 11.46], [8.144, 9.719, 12.285], [5.259, 9.891, 15.016], [8.625, 1.405, 6.356], [9.384, 7.334, 12.197], [2.862, 2.906, 7.396], [1.826, 6.92, 8.749], [10.411, 3.842, 6.307], [4.299, 8.951, 15.944], [6.499, 3.457, 7.63], [7.624, 4.631, 7.674], [4.256, 3.054, 6.475], [7.015, 5.874, 6.85], [8.949, 10.359, 5.934], [6.954, 7.458, 12.994], [7.37, 8.236, 5.808], [9.317, 0.332, 11.998], [3.783, 0.12, 7.504], [4.02, 3.712, 10.278], [3.461, 9.398, 6.472], [8.011, 8.125, 11.934], [7.291, 8.768, 9.014], [8.755, 1.414, 8.0], [8.438, 7.155, 15.178], [8.176, 2.967, 16.401], [7.15, 3.901, 10.385], [6.594, 3.03, 16.102], [2.965, 6.371, 11.149], [2.096, 7.242, 5.603], [6.136, 8.044, 8.124], [7.091, 1.838, 5.87], [3.228, 2.625, 11.196], [9.135, 4.276, 7.22], [0.604, 6.722, 6.09], [6.324, 7.329, 6.661], [3.176, 3.6, 8.855], [2.799, 1.136, 13.277], [0.172, 10.318, 12.661], [7.811, 2.422, 10.105], [7.843, 4.937, 9.238], [9.776, 2.42, 5.725], [7.467, 7.998, 10.405], [1.653, 8.437, 9.408], [1.421, 3.504, 6.89], [3.222, 7.095, 7.926], [7.567, 4.47, 11.791], [3.409, 7.758, 6.448], [8.639, 8.682, 8.055], [6.962, 7.56, 14.649], [4.869, 7.239, 5.939], [3.778, 7.657, 10.581], [10.0, 7.893, 5.826], [8.78, 8.806, 6.407], [6.717, 9.128, 15.072], [7.026, 10.352, 9.262], [3.939, 5.102, 11.118], [3.631, 2.447, 12.815], [8.339, 3.723, 17.841], [2.96, 3.642, 13.686], [5.224, 0.85, 7.279], [3.758, 9.966, 8.964], [5.175, 2.632, 13.055], [2.241, 6.612, 12.557], [0.204, 5.249, 5.47], [0.657, 6.54, 7.708], [3.028, 9.043, 10.095], [5.748, 2.313, 6.758], [9.412, 0.449, 10.332], [0.398, 4.261, 12.926], [6.513, 2.212, 20.762], [7.972, 2.143, 24.324], [2.347, 9.191, 14.101], [4.142, 7.097, 16.607], [4.59, 4.206, 20.267], [2.427, 7.546, 19.747], [4.04, 3.475, 16.706], [4.028, 8.563, 19.824], [2.722, 5.647, 24.317], [9.442, 7.55, 20.21], [10.414, 2.145, 24.266], [1.668, 1.878, 16.045], [7.974, 5.641, 24.319], [2.715, 9.146, 24.321], [10.368, 7.398, 22.31], [9.118, 7.394, 23.896], [0.389, 6.126, 15.012], [6.532, 9.142, 22.796], [3.949, 6.046, 20.088], [9.119, 0.392, 23.898], [9.335, 4.973, 19.901], [7.645, 3.889, 22.507], [7.781, 7.304, 19.282], [6.448, 5.338, 20.625], [3.866, 0.394, 23.897], [5.118, 0.392, 22.312], [7.647, 0.39, 22.51], [5.366, 1.89, 17.435], [5.118, 7.392, 22.31], [3.866, 7.395, 23.894], [3.868, 3.894, 23.898], [0.13, 0.416, 20.116], [6.495, 9.15, 20.713], [0.076, 9.873, 15.568], [1.282, 5.647, 22.79], [5.697, 7.362, 19.915], [1.321, 5.842, 20.663], [6.532, 5.641, 22.795], [7.646, 7.394, 22.508], [5.118, 3.893, 22.313], [10.369, 0.394, 22.311], [0.636, 0.267, 18.286], [10.415, 5.646, 24.264], [2.431, 2.856, 17.58], [9.009, 9.628, 20.01], [1.053, 2.139, 20.681], [2.396, 7.398, 22.502], [2.397, 0.397, 22.505], [3.259, 5.743, 15.36], [6.531, 2.14, 22.797], [7.738, 3.661, 19.79], [1.279, 9.147, 22.791], [6.65, 0.624, 18.354], [7.309, 0.41, 20.194], [10.41, 9.147, 24.266], [1.283, 2.146, 22.793], [2.721, 2.146, 24.322], [8.898, 1.833, 19.942], [5.234, 0.818, 15.693], [5.819, 6.541, 15.141], [2.842, 3.608, 19.521], [5.157, 9.142, 24.264], [9.119, 3.891, 23.894], [5.163, 2.142, 24.27], [5.164, 5.646, 24.27], [7.967, 9.143, 24.329], [2.397, 3.896, 22.507], [1.14, 9.037, 20.614], [0.712, 4.056, 20.066], [10.369, 3.892, 22.308], [1.842, 5.28, 14.005], [8.659, 9.575, 17.215], [2.558, 7.666, 17.692], [0.244, 8.349, 13.937], [10.701, 3.088, 10.808], [5.09, 4.213, 14.796], [4.752, 9.877, 13.456], [10.481, 7.394, 18.603], [0.768, 4.09, 18.023], [9.15, 1.827, 12.549], [9.726, 5.652, 17.252], [-0.068, 1.536, 14.648], [3.548, 1.221, 17.997], [9.017, 3.928, 15.382], [5.448, 6.88, 17.977], [5.586, 3.561, 10.058], [8.915, 5.261, 13.478], [2.177, 10.084, 16.756], [5.788, 3.494, 18.805], [8.76, 1.491, 16.248]]}, "notes_on_the_results": {"known_limit": "Where our DFT code holds a lanthanide's 4f shell in the core, it uses pslibrary's PAW files with an added f projector. That projector was set by agreement with VASP, so a repeat in VASP isn't wholly independent. "}, "run_times": ["melt and quench of 2 cells with the learned potential PET-MAD, 64 runs (163 atoms): 4,009 to 5,451 s each on 4 vCPUs (AMD EPYC).", "r²SCAN relaxation in our DFT code, 128 runs (163 atoms): 138 to 1,197 s each on 16 vCPUs (AMD EPYC, Intel Xeon).", "HSE06 single point in our DFT code, 4 runs (163 atoms): 580 to 788 s each on 16 vCPUs (AMD EPYC)."]}